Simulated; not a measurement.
{"formula": "MnFeF4", "space_group": "Pnc2", "property": "infrared spectrum", "method": {"name": "r²SCAN+U (U = 1.7 eV on Mn and 2.5 eV on Fe), from the harmonic vibrations at Γ and the Born charges, with those charges from Berry phases, and with the electronic permittivity in HSE06", "program": "dft", "known_error": "In our tests of r²SCAN on 200 measured infrared and Raman lines of 41 crystals, half of the frequencies were within 1.6% and nine in ten within 7%, soft ones worst, but no intensity was compared with a measurement; none of those tests was on a magnet."}, "notes": ["In our tests HSE06's electronic permittivity was 5% below the measured one in MnO, and 7 to 25% below PBEsol+U's in four oxides.", "By symmetry, the optical modes are 8A2, seen in Raman spectra alone; and 7A1 + 9B1 + 9B2, seen in both Raman and infrared spectra.", "Only a few kinds of bond are examined in naming a mode's motion, so it may also stretch others.", "The lines are at their harmonic, transverse frequencies, and a negative one is imaginary. Stability away from Γ wasn't calculated. Intensities are areas, averaged over directions and for a mole of the formula as it's written. A relative one has the largest as 100, and is null where symmetry forbids the line. Brackets give the direction of the field that is absorbed. Only the main shares of the kinetic energy are given.", "The remaining notes are on the crystal's structure and ground state.", "In our tests on five chlorides and bromides, the gap in r²SCAN with a U was up to 1.5 eV too narrow. We have tested no fluoride, whose gap may be several eV too narrow.", "r²SCAN+U can choose the wrong magnetic order, or give one to a crystal that really has none."], "caution": "Some of these results are doubtful; see the notes after them.", "structure": {"cell": {"a": 5.415, "b": 4.881, "c": 5.722}, "sites": [["Mn", "2a", 0, 0, 0], ["Fe", "2b", 0.5, 0, 0.3231], ["F", "4c", 0.1707, 0.222, 0.2804], ["F", "4c", 0.3352, 0.7326, 0.5532]], "relaxed_in": "r²SCAN+U (U = 1.7 eV on Mn and 2.5 eV on Fe)", "starting_structure": "a calculated one from the Alexandria database"}, "values": {"infrared_active_lines": 25, "strongest_line_cm-1": null, "as_calculated_for_the_unstable_structure": {"strongest_line_cm-1": 330, "its_intensity_km_per_mol": 312, "total_intensity_km_per_mol": 1563, "highest_polar_longitudinal_frequency_cm-1": 514, "lines": [{"frequency_cm-1": -621, "symmetry": "B1 (∥ a)", "relative_intensity": 19, "raman_active": true, "kinetic_energy": "F 95%", "motion": "stretches Fe–F"}, {"frequency_cm-1": 71, "symmetry": "B2 (∥ b)", "relative_intensity": 13, "raman_active": true, "kinetic_energy": "F 63%, Fe 31%"}, {"frequency_cm-1": 97, "symmetry": "B1 (∥ a)", "relative_intensity": 0, "raman_active": true, "kinetic_energy": "F 95%"}, {"frequency_cm-1": 105, "symmetry": "B1 (∥ a)", "relative_intensity": 7, "raman_active": true, "kinetic_energy": "F 84%, Mn 15%"}, {"frequency_cm-1": 118, "symmetry": "A1 (∥ c)", "relative_intensity": 1, "raman_active": true, "kinetic_energy": "Mn 38%, F 34%, Fe 28%"}, {"frequency_cm-1": 142, "symmetry": "B2 (∥ b)", "relative_intensity": 23, "raman_active": true, "kinetic_energy": "F 67%, Mn 30%"}, {"frequency_cm-1": 147, "symmetry": "B1 (∥ a)", "relative_intensity": 0, "raman_active": true, "kinetic_energy": "Fe 43%, Mn 37%, F 20%"}, {"frequency_cm-1": 155, "symmetry": "B2 (∥ b)", "relative_intensity": 6, "raman_active": true, "kinetic_energy": "Mn 63%, F 32%"}, {"frequency_cm-1": 166, "symmetry": "A1 (∥ c)", "relative_intensity": 2, "raman_active": true, "kinetic_energy": "F 81%"}, {"frequency_cm-1": 173, "symmetry": "B2 (∥ b)", "relative_intensity": 0, "raman_active": true, "kinetic_energy": "Fe 46%, Mn 33%, F 21%"}, {"frequency_cm-1": 174, "symmetry": "A1 (∥ c)", "relative_intensity": 41, "raman_active": true, "kinetic_energy": "F 80%"}, {"frequency_cm-1": 187, "symmetry": "B2 (∥ b)", "relative_intensity": 5, "raman_active": true, "kinetic_energy": "F 57%, Fe 39%"}, {"frequency_cm-1": 187, "symmetry": "A2", "relative_intensity": null, "raman_active": true, "kinetic_energy": "F 87%"}, {"frequency_cm-1": 205, "symmetry": "A2", "relative_intensity": null, "raman_active": true, "kinetic_energy": "F 50%, Fe 48%"}, {"frequency_cm-1": 208, "symmetry": "A2", "relative_intensity": null, "raman_active": true, "kinetic_energy": "Mn 49%, F 49%"}, {"frequency_cm-1": 233, "symmetry": "B2 (∥ b)", "relative_intensity": 15, "raman_active": true, "kinetic_energy": "F 79%, Mn 16%", "motion": "stretches Mn–F"}, {"frequency_cm-1": 242, "symmetry": "A1 (∥ c)", "relative_intensity": 0, "raman_active": true, "kinetic_energy": "F 97%"}, {"frequency_cm-1": 258, "symmetry": "B1 (∥ a)", "relative_intensity": 42, "raman_active": true, "kinetic_energy": "F 86%", "motion": "stretches Mn–F"}, {"frequency_cm-1": 277, "symmetry": "A2", "relative_intensity": null, "raman_active": true, "kinetic_energy": "F 71%, Fe 17%", "motion": "stretches Mn–F and Fe–F"}, {"frequency_cm-1": 277, "symmetry": "B1 (∥ a)", "relative_intensity": 5, "raman_active": true, "kinetic_energy": "Fe 44%, Mn 42%"}, {"frequency_cm-1": 282, "symmetry": "A2", "relative_intensity": null, "raman_active": true, "kinetic_energy": "F 63%, Fe 20%, Mn 17%"}, {"frequency_cm-1": 291, "symmetry": "B1 (∥ a)", "relative_intensity": 33, "raman_active": true, "kinetic_energy": "Mn 48%, F 38%", "motion": "stretches Mn–F"}, {"frequency_cm-1": 312, "symmetry": "B2 (∥ b)", "relative_intensity": 10, "raman_active": true, "kinetic_energy": "F 72%, Fe 26%", "motion": "stretches Fe–F"}, {"frequency_cm-1": 319, "symmetry": "B1 (∥ a)", "relative_intensity": 42, "raman_active": true, "kinetic_energy": "Fe 49%, F 43%", "motion": "stretches Fe–F"}, {"frequency_cm-1": 323, "symmetry": "A2", "relative_intensity": null, "raman_active": true, "kinetic_energy": "F 85%", "motion": "stretches Mn–F and Fe–F"}, {"frequency_cm-1": 330, "symmetry": "A1 (∥ c)", "relative_intensity": 100, "raman_active": true, "kinetic_energy": "F 81%", "motion": "stretches Fe–F and Mn–F"}, {"frequency_cm-1": 373, "symmetry": "B2 (∥ b)", "relative_intensity": 85, "raman_active": true, "kinetic_energy": "F 83%", "motion": "stretches Fe–F"}, {"frequency_cm-1": 379, "symmetry": "B1 (∥ a)", "relative_intensity": 26, "raman_active": true, "kinetic_energy": "F 84%", "motion": "stretches Mn–F and Fe–F"}, {"frequency_cm-1": 387, "symmetry": "A1 (∥ c)", "relative_intensity": 0, "raman_active": true, "kinetic_energy": "F 90%", "motion": "stretches Fe–F and Mn–F"}, {"frequency_cm-1": 413, "symmetry": "A2", "relative_intensity": null, "raman_active": true, "kinetic_energy": "F 97%", "motion": "stretches Fe–F and Mn–F"}, {"frequency_cm-1": 414, "symmetry": "A1 (∥ c)", "relative_intensity": 14, "raman_active": true, "kinetic_energy": "F 96%", "motion": "stretches Mn–F and Fe–F"}, {"frequency_cm-1": 424, "symmetry": "B2 (∥ b)", "relative_intensity": 11, "raman_active": true, "kinetic_energy": "F 85%", "motion": "stretches Mn–F"}, {"frequency_cm-1": 483, "symmetry": "A2", "relative_intensity": null, "raman_active": true, "kinetic_energy": "F 98%", "motion": "stretches Mn–F and Fe–F"}]}}, "ground_state": {"method": "r²SCAN+U", "program": "dft", "energy_above_hull_meV_per_atom": 16, "magnetic_order": "antiferromagnetic"}, "notes_on_the_results": {"notes": ["The second strongest line, at 373 cm⁻¹, is 85% as strong as the strongest, so a small error could make them change places. No line or strength counts as a value, since the structure is unstable.", "The Born charges, as means over directions and each element's atoms, are 2.37 for Mn, 2.37 for Fe and −1.18 for F. A line's dipole needn't follow from the mean Born charges, since their principal values run from −1.79 to −0.68 for F.", "An imaginary frequency means that in r²SCAN+U the crystal would distort along that vibration. Moving the atoms along the vibration at 621i cm⁻¹ would lower the space group to Pc.", "The remaining notes are on the crystal's structure and ground state.", "Another structure of this formula, one built by analogy with a form of MgMnF₄, in space group P2_1/c, lies 15 meV per atom below the crystal."]}, "run_times": {"this_property": ["r²SCAN+U finite-difference Γ-point phonons with their ground state (12 atoms, 96 k-points, spin-polarised): 12 min on 16 vCPUs (Intel Xeon).", "r²SCAN+U single point with Berry-phase polarisation, 19 runs (12 atoms, 180 k-points, spin-polarised): 10 to 77 s each on 16 vCPUs, summing to 19 min.", "HSE06 single point (12 atoms, 36 k-points, spin-polarised): 2.5 min on 16 vCPUs (Intel Xeon).", "HSE06 DFPT permittivity and Born charges with their ground state, stopped by an error (12 atoms, 36 k-points, spin-polarised): 10 min on 16 vCPUs (Intel Xeon).", "HSE06 DFPT permittivity and Born charges with their ground state (12 atoms, 36 k-points, spin-polarised): 16 min on 16 vCPUs (Intel Xeon).", "Together these used 16 vCPU-hours."]}}